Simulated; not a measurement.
{"formula": "Ca3Pt2Ag", "space_group": "Cmmm", "property": "relaxed structure and formation energy", "method": {"name": "r²SCAN", "program": "our DFT code", "known_error": "On alloys and other crystals with few anions or none in our tests, it missed measured formation enthalpies by 0.05 eV per atom and volumes by 1.5% on average. Its competing phases and elements may have used any of our builds. Put on one zero, their energies agreed within 0.13 meV per atom in nine of ten, but about one magnetic run in fifty ended in another state."}, "notes": ["A learned potential took the relaxation's first steps, and DFT finished it. No distortion of lower symmetry was looked for, except any that an order of spins or orbitals brings, so the crystal may be unstable against one.", "The values with spin–orbit coupling rest on a further run, with no atom moved. All the others leave it out. In our tests on six compounds, our DFT code and VASP differed by 0.01 eV per atom on average in the coupling's effect on the formation energy.", "The hull is built from a list of measured and predicted phases of these elements, in the same method. Most of those were relaxed by a learned potential and then loosely by DFT, which in a few left the potential's cell as it was.", "In our tests the cohesive energies of 22 transition metals missed by 0.4 eV per atom on average, and a compound carries its elements' errors in proportion.", "The states at the Fermi level are averaged over about 0.1 eV.", "A label such as Ca1 counts that element's sites, in the structure's order.", "The formation energy is relative to fcc Ca, fcc Pt and fcc Ag.", "Our list of phases has no other structure of this formula, so none was compared."], "structure": {"cell": {"a": 4.993, "b": 14.95, "c": 3.539}, "sites": [["Ca", "2a", 0, 0, 0], ["Ca", "4i", 0, 0.3237, 0], ["Pt", "4j", 0, 0.1596, 0.5], ["Ag", "2c", 0.5, 0, 0.5]], "relaxed_in": "r²SCAN", "before_relaxation": {"source": "a calculated one from the Alexandria database", "space_group": "Cmmm", "cell": {"a": 5.043, "b": 15.096, "c": 3.553}, "sites": [["Ca", "2a", 0, 0, 0], ["Ca", "4i", 0, 0.3237, 0], ["Pt", "4j", 0, 0.16, 0.5], ["Ag", "2c", 0.5, 0, 0.5]]}}, "values": {"formation_energy_eV_per_atom": -0.745, "energy_above_hull_meV_per_atom": 36, "cohesive_energy_eV_per_atom": 4.16, "band_gap_eV": 0.0, "states_at_fermi_level_per_eV_per_atom": 0.28, "unenhanced_sommerfeld_coefficient_mJ_per_K2_per_mol_of_atoms": 0.66, "density_g_per_cm3": 7.77, "volume_Å3_per_atom": 22.01, "magnetic_order": "none", "formation_energy_with_spin_orbit_eV_per_atom": -0.701, "band_gap_with_spin_orbit_eV": 0.0, "states_at_fermi_level_with_spin_orbit_per_eV_per_atom": 0.3, "dimensions_of_bonding": 3, "is_polar": false, "nearest_neighbours_Å": {"Ca–Pt": 2.97, "Ca–Ag": 3.06}, "neighbours": {"Ca1": "4 Pt at 2.97 Å and 4 Ag at 3.06 Å", "Ca2": "6 Pt (2 at 3.02 and 4 at 3.07 Å), 2 Ag at 3.17 Å and 6 Ca (2 at 3.33, 2 at 3.54 and 2 at 3.63 Å)", "Pt": "8 Ca (2 at 2.97, 2 at 3.02 and 4 at 3.07 Å), 2 Ag at 3.45 Å and 2 Pt at 3.54 Å", "Ag": "8 Ca (4 at 3.06 and 4 at 3.17 Å), 4 Pt at 3.45 Å and 2 Ag at 3.54 Å"}, "lowest_mixture_of_other_formulas": [{"formula": "Ca2PtAg", "space_group": "P2_1/m", "share_of_atoms": 0.444, "formation_energy_eV_per_atom": -0.675, "structure_is_from": "Alexandria"}, {"formula": "Ca3Pt2", "space_group": "R-3", "share_of_atoms": 0.278, "formation_energy_eV_per_atom": -0.911, "structure_is_from": "the Materials Project"}, {"formula": "Ca2Pt2Ag", "space_group": "Immm", "share_of_atoms": 0.278, "formation_energy_eV_per_atom": -0.82, "structure_is_by_analogy": true}], "energy_above_that_mixture_meV_per_atom": 36}, "notes_on_the_results": {"notes": ["No lower state came from starting with parallel spins."]}, "run_times": {"relaxation_and_ground_state": ["The learned potential PET-MAD, first guess at the structure, which DFT may not use (6 atoms): 11 s on 4 vCPUs (AMD EPYC).", "Our DFT code, r²SCAN single point, 5 runs (6 atoms): from 6 s (240 k-points, light settings) to 26 s (240 k-points, spin-polarised, light settings) on 4 vCPUs, summing to 72 s.", "Our DFT code, r²SCAN relaxation (6 atoms, 288 k-points, 4 steps): 14 s on 4 vCPUs (AMD EPYC).", "Our DFT code, r²SCAN relaxation (6 atoms, 640 k-points, 4 steps): 11 s on 16 vCPUs (Intel Xeon).", "Our DFT code, r²SCAN single point with band energies (6 atoms, 336 k-points, bands at 310 k-points): 10 s on 16 vCPUs (Intel Xeon).", "Our DFT code, r²SCAN single point with density of states (6 atoms, 140 k-points, 1,120-point k-mesh for the density of states): 23 s on 4 vCPUs (Intel Xeon).", "Our DFT code, r²SCAN+SOC single point with density of states (6 atoms, 140 k-points, 1,120-point k-mesh for the density of states): 14 s on 16 vCPUs (AMD EPYC).", "Together these used 17 vCPU-minutes."]}}